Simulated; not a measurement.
{"material": "amorphous SiO₂/largely crystalline HfO₂ with an oxide layer of 50% Nd and 50% P", "family": "dipole layers between amorphous silica and largely crystalline hafnia", "design": {"dopant": "Nd", "codopant": "P", "share": 50}, "added_cations_1e14_per_cm2": {"Nd": 3.63, "P": 3.63}, "method": "Learned potentials made this structure. NEP89 quenched the two films, and PET-MAD relaxed them, and then, with every mass set to 25 u, melted the middle of the stack at 5000 K, held it at 3200 K for 4.5 ps, cooled it to 1400 K in 9 ps and then to 100 K, and relaxed it. r²SCAN in our DFT code at 500 eV (PAW, Γ point, dipole correction) then relaxed it for up to 12 steps, towards 0.12 eV/Å. Atoms tagged 0 stayed where the potentials put them, and those tagged 2 moved as one body. The undoped stacks' and crystalline oxides' values were calculated beforehand in our DFT code, with the same PAW files. A threshold shift is the vacuum step of a blank, which is the same stack with a layer of HfO₂, less this stack's. The learned potential is poor for open 4f shells, so it melted La in place of Nd, and only the DFT relaxation tells the two apart. There Nd is trivalent, with its 4f electrons held in the core, so their levels are left out of the gap. In trials with P alone, no chain of bonds joined the silica to the hafnia in 3 of 16 cells. The shift of such a cell is that of two separate faces with the oxide between them, and not of a bonded gate stack.", "check_against_measurements": "This method missed its check: for six elements, differences between mean shifts were 0.32 V off, where 0.25 was allowed and predicting no change gives 0.44. That supports a large change's direction, and not its size. The other quantities are unchecked. No measured shift was compared for Nd. No measured shift was compared for P.", "limits": "There is no silicon channel, gate metal or fixed charge, and the layer was put at the interface by hand. The potentials have no explicit long-range electrostatics. PET-MAD's energies favour large dipoles more than r²SCAN's do, so it probably exaggerates differences between layers. The slab's free faces can set its gap. The melt's height is fixed by an assumed volume for each oxide, which the added thickness mostly repeats.", "note": "This is one small glass. Its step scatters from glass to glass by 0.6 to 1.2 V, depending on the layer, so only the mean of many is a prediction. A state's shares are as our DFT code divides it among the atoms, and another division would give other shares.", "caution": "Some of these results are doubtful; see the notes after them.", "zero_of_the_shifts": "The blank only adds HfO₂ to HfO₂, which should shift nothing, yet its vacuum step lies 0.26 ± 0.05 V from that of the stack with no layer, for an unknown cause. So the zero of these shifts is unsure by about that much, and those from the blank were mostly more negative than the measured ones.", "threshold_shift_of_all_cells_V": {"mean": -0.519, "standard_error": 0.081, "cells": 128, "mean_from_the_stack_with_no_layer": -0.254}, "r2SCAN": {"vacuum_step_hafnia_less_silica_eV": -1.542, "slab_gap_eV": 4.237, "highest_filled_state_shares": {"O": 0.95, "Si": 0.03, "Hf": 0.0, "P": 0.0, "Nd": 0.02}, "lowest_empty_state_shares": {"O": 0.4, "Si": 0.0, "Hf": 0.6, "P": 0.0, "Nd": 0.0}, "threshold_shift_V": -0.138, "largest_force_left_eV_per_angstrom": 0.085, "dopants": {"Nd": {"effective_coordination_number": 5.23, "oxygen_bond_angstrom": 2.382, "share_of_its_oxygens_on_Si": 0.27, "share_of_its_oxygens_on_Hf": 0.64}, "P": {"effective_coordination_number": 3.94, "oxygen_bond_angstrom": 1.537, "share_of_its_oxygens_on_Si": 0.38, "share_of_its_oxygens_on_Hf": 0.38}}, "Si_O_Si_bridges": 42, "oxygens_on_one_Si": 12, "O_O_bonds": 0}, "structure_from_the_learned_potentials": {"cell_angstrom": [10.5, 10.5, 30.0], "elements": "O O Si O O Si O Si Si O O O Si O O O O O O O O O O Si O O O O O Si Si O Si Si O O O O Si O O O O Si Si O Si Si Si O O Si Si O Si O O O Si O O O Si O Si O O Si O O O Si O O Hf O O O Hf O Hf O O O O O O Hf O O Hf O O O O O Hf O Hf O Hf O Hf O Hf Hf O Hf Hf Hf O Hf O O Hf O O Hf O Hf O Hf O O O O O O O O Hf Hf O Hf O O O O Hf O Hf O O O O O O O P O O O Nd O P O P O O O O O O Nd Nd Nd P O", "tags": "101110010000011110111100011001100101111000100010100000101101001000011010121221211211122112111121122211222212222121212122112212211112111222211212111111111111111111111111", "positions_angstrom": [[5.423, 10.444, 12.361], [4.267, 9.809, 8.845], [2.43, 2.882, 10.415], [9.139, 4.95, 13.944], [0.456, 4.512, 12.044], [1.011, 0.326, 6.798], [6.202, 9.382, 6.924], [7.003, 0.102, 12.009], [4.406, 6.244, 7.266], [1.91, 1.123, 5.696], [3.037, 5.492, 7.657], [6.726, 3.792, 5.237], [10.164, 8.204, 6.685], [1.09, 6.315, 10.115], [8.602, 3.605, 11.59], [0.534, 0.275, 12.894], [5.473, 2.278, 18.985], [7.624, 4.59, 7.655], [2.101, 10.074, 10.649], [2.994, 9.414, 16.318], [4.377, 6.721, 14.065], [3.326, 1.635, 9.776], [8.337, 10.475, 7.915], [10.288, 6.881, 9.226], [7.386, 8.302, 8.964], [1.573, 3.585, 9.226], [7.745, 9.452, 11.187], [5.408, 3.419, 7.518], [9.9, 5.67, 8.22], [1.888, 0.479, 11.98], [8.308, 9.775, 14.678], [10.489, 1.35, 7.503], [3.357, 1.663, 6.223], [1.65, 5.412, 11.372], [8.288, 2.269, 6.583], [2.889, 4.309, 11.078], [2.253, 6.368, 12.514], [4.909, 10.425, 14.968], [7.736, 7.945, 10.522], [9.252, 4.658, 5.733], [2.946, 2.609, 7.504], [0.332, 9.541, 6.072], [1.671, 2.037, 11.578], [2.288, 4.052, 7.832], [7.985, 3.82, 6.265], [8.599, 2.178, 9.219], [7.768, 2.764, 10.49], [4.647, 9.438, 7.304], [2.899, 0.096, 9.3], [0.233, 6.815, 6.05], [1.908, 10.267, 8.022], [6.268, 4.406, 8.508], [8.918, 1.454, 7.821], [4.84, 5.424, 5.901], [2.954, 6.006, 13.961], [10.433, 8.205, 8.299], [3.002, 0.132, 13.069], [6.582, 3.754, 9.942], [7.622, 9.087, 7.578], [9.215, 7.245, 10.387], [4.16, 0.255, 6.451], [5.475, 5.844, 8.475], [9.641, 3.95, 12.794], [4.175, 7.852, 7.057], [10.364, 5.351, 6.688], [8.543, 8.26, 6.525], [1.026, 4.237, 6.831], [4.478, 0.533, 13.535], [6.852, 7.031, 11.487], [4.233, 2.712, 5.307], [7.117, 1.514, 11.257], [5.255, 3.833, 5.922], [8.056, 0.712, 20.947], [6.791, 0.735, 24.703], [6.722, 2.347, 20.614], [6.794, 4.234, 24.713], [1.54, 0.733, 24.704], [8.5, 8.131, 20.958], [2.835, 9.475, 24.334], [0.54, 5.952, 19.028], [6.764, 6.159, 20.517], [9.561, 2.482, 22.944], [5.527, 0.559, 20.897], [0.274, 2.391, 19.246], [7.692, 10.156, 18.691], [9.232, 7.734, 24.756], [6.839, 5.981, 22.751], [0.935, 2.077, 17.187], [5.978, 4.271, 21.04], [6.836, 9.484, 22.746], [1.94, 5.802, 20.54], [0.329, 0.729, 21.114], [3.374, 6.149, 19.328], [5.687, 7.768, 21.185], [6.84, 2.491, 22.749], [0.528, 3.953, 17.205], [9.831, 4.249, 19.127], [1.588, 5.979, 22.751], [2.838, 2.478, 24.337], [6.792, 7.736, 24.704], [6.98, 9.346, 20.585], [7.553, 10.132, 16.064], [8.087, 9.481, 24.33], [4.308, 9.477, 22.944], [0.174, 0.732, 23.23], [8.088, 2.48, 24.334], [8.35, 8.176, 14.655], [8.088, 5.981, 24.336], [2.836, 5.976, 24.339], [0.173, 7.731, 23.23], [3.981, 7.728, 24.761], [4.06, 0.626, 19.295], [3.986, 4.227, 24.763], [9.649, 1.242, 17.417], [5.422, 7.729, 23.233], [8.667, 5.702, 20.062], [4.31, 5.979, 22.95], [9.422, 0.736, 19.472], [1.54, 7.728, 24.706], [0.177, 4.232, 23.234], [2.939, 3.946, 20.433], [1.628, 9.598, 20.625], [9.232, 0.729, 24.755], [9.559, 9.483, 22.938], [0.045, 9.499, 19.301], [3.98, 0.723, 24.757], [1.59, 2.488, 22.75], [9.27, 7.709, 17.526], [0.394, 4.216, 21.035], [2.86, 0.854, 20.94], [7.364, 8.389, 17.221], [5.427, 4.231, 23.238], [3.242, 4.329, 13.922], [1.704, 2.45, 20.681], [2.627, 1.898, 18.447], [4.313, 2.481, 22.95], [1.586, 9.48, 22.747], [9.236, 4.23, 24.757], [5.422, 0.729, 23.231], [8.225, 2.755, 19.325], [9.743, 7.543, 19.506], [1.543, 4.231, 24.712], [0.863, 7.668, 20.977], [9.56, 5.982, 22.947], [4.494, 2.159, 13.649], [6.638, 3.846, 16.65], [9.72, 0.136, 14.864], [6.864, 7.794, 19.036], [4.444, 9.637, 16.302], [8.688, 4.914, 17.508], [3.148, 9.377, 19.415], [9.876, 2.403, 13.538], [4.092, 4.24, 18.33], [4.953, 0.148, 17.427], [0.086, 1.153, 14.108], [1.819, 6.207, 15.104], [4.45, 3.516, 14.484], [4.16, 3.204, 15.944], [5.748, 4.209, 14.131], [7.687, 0.142, 13.471], [5.422, 8.458, 16.404], [7.065, 6.358, 16.385], [6.352, 5.287, 18.584], [10.265, 6.091, 15.83], [7.056, 1.598, 17.176], [6.566, 6.398, 13.685], [7.172, 5.106, 17.276], [1.133, 1.61, 15.115]]}, "structure_after_r2SCAN": {"cell_angstrom": [10.5, 10.5, 30.0], "elements": "O O Si O O Si O Si Si O O O Si O O O O O O O O O O Si O O O O O Si Si O Si Si O O O O Si O O O O Si Si O Si Si Si O O Si Si O Si O O O Si O O O Si O Si O O Si O O O Si O O Hf O O O Hf O Hf O O O O O O Hf O O Hf O O O O O Hf O Hf O Hf O Hf O Hf Hf O Hf Hf Hf O Hf O O Hf O O Hf O Hf O Hf O O O O O O O O Hf Hf O Hf O O O O Hf O Hf O O O O O O O P O O O Nd O P O P O O O O O O Nd Nd Nd P O", "tags": "101110010000011110111100011001100101111000100010100000101101001000011010121221211211122112111121122211222212222121212122112212211112111222211212111111111111111111111111", "positions_angstrom": [[5.42, 10.546, 12.189], [4.267, 9.809, 8.845], [2.489, 2.901, 10.387], [9.24, 4.956, 13.868], [0.576, 4.512, 11.996], [1.011, 0.326, 6.798], [6.202, 9.382, 6.924], [7.017, 0.159, 11.913], [4.406, 6.244, 7.266], [1.91, 1.123, 5.696], [3.037, 5.492, 7.657], [6.726, 3.792, 5.237], [10.164, 8.204, 6.685], [1.117, 6.322, 10.049], [8.686, 3.722, 11.478], [0.534, 0.271, 12.711], [5.716, 2.237, 18.744], [7.624, 4.59, 7.655], [2.138, 10.078, 10.612], [3.211, 9.584, 16.206], [4.434, 6.823, 13.943], [3.365, 1.646, 9.739], [8.337, 10.475, 7.915], [10.288, 6.881, 9.226], [7.386, 8.302, 8.964], [1.566, 3.562, 9.22], [7.782, 9.518, 11.107], [5.408, 3.419, 7.518], [9.9, 5.67, 8.22], [1.954, 0.489, 11.928], [8.36, 9.778, 14.515], [10.489, 1.35, 7.503], [3.357, 1.663, 6.223], [1.732, 5.438, 11.287], [8.288, 2.269, 6.583], [2.981, 4.349, 10.971], [2.335, 6.452, 12.369], [5.098, 10.488, 14.79], [7.758, 7.98, 10.514], [9.252, 4.658, 5.733], [2.946, 2.609, 7.504], [0.332, 9.541, 6.072], [1.794, 2.07, 11.592], [2.288, 4.052, 7.832], [7.985, 3.82, 6.265], [8.599, 2.178, 9.219], [7.804, 2.831, 10.466], [4.647, 9.438, 7.304], [2.918, 0.112, 9.276], [0.233, 6.815, 6.05], [1.908, 10.267, 8.022], [6.268, 4.406, 8.508], [8.918, 1.454, 7.821], [4.84, 5.424, 5.901], [3.017, 6.111, 13.825], [10.433, 8.205, 8.299], [3.032, 0.131, 13.05], [6.58, 3.776, 9.942], [7.622, 9.087, 7.578], [9.23, 7.257, 10.392], [4.16, 0.255, 6.451], [5.475, 5.844, 8.475], [9.724, 3.979, 12.694], [4.175, 7.852, 7.057], [10.364, 5.351, 6.688], [8.543, 8.26, 6.525], [1.026, 4.237, 6.831], [4.518, 0.601, 13.414], [6.856, 7.101, 11.478], [4.233, 2.712, 5.307], [7.186, 1.608, 11.276], [5.255, 3.833, 5.922], [8.313, 0.654, 20.681], [7.063, 0.669, 24.42], [6.971, 2.282, 20.357], [7.066, 4.168, 24.43], [1.812, 0.667, 24.421], [8.753, 8.077, 20.654], [3.107, 9.409, 24.052], [0.757, 5.879, 18.737], [6.985, 6.089, 20.224], [9.833, 2.417, 22.661], [5.783, 0.494, 20.628], [0.509, 2.318, 18.97], [7.974, 10.042, 18.452], [9.505, 7.669, 24.473], [7.111, 5.915, 22.468], [1.148, 2.038, 16.939], [6.221, 4.201, 20.772], [7.108, 9.419, 22.463], [2.184, 5.749, 20.234], [0.586, 0.659, 20.83], [3.617, 6.1, 19.052], [5.932, 7.702, 20.916], [7.112, 2.425, 22.466], [0.684, 3.897, 16.937], [10.044, 4.178, 18.863], [1.86, 5.913, 22.468], [3.11, 2.413, 24.054], [7.064, 7.67, 24.422], [7.218, 9.271, 20.312], [7.669, 10.122, 15.92], [8.359, 9.415, 24.047], [4.58, 9.411, 22.661], [0.446, 0.667, 22.947], [8.36, 2.415, 24.051], [8.351, 8.177, 14.499], [8.36, 5.916, 24.053], [3.109, 5.911, 24.056], [0.445, 7.666, 22.947], [4.253, 7.663, 24.478], [4.299, 0.595, 19.043], [4.258, 4.161, 24.48], [9.847, 1.214, 17.16], [5.694, 7.663, 22.95], [8.879, 5.639, 19.767], [4.582, 5.913, 22.668], [9.674, 0.641, 19.212], [1.812, 7.663, 24.423], [0.449, 4.166, 22.951], [3.172, 3.894, 20.159], [1.892, 9.531, 20.342], [9.504, 0.663, 24.472], [9.831, 9.417, 22.655], [0.32, 9.427, 18.999], [4.252, 0.658, 24.474], [1.862, 2.423, 22.467], [9.44, 7.61, 17.255], [0.622, 4.143, 20.75], [3.11, 0.807, 20.678], [7.536, 8.328, 16.964], [5.699, 4.165, 22.955], [3.277, 4.425, 13.761], [1.947, 2.394, 20.396], [2.882, 1.898, 18.197], [4.585, 2.416, 22.667], [1.858, 9.414, 22.464], [9.508, 4.164, 24.474], [5.694, 0.663, 22.948], [8.452, 2.677, 19.048], [9.996, 7.482, 19.214], [1.815, 4.166, 24.429], [1.116, 7.603, 20.693], [9.832, 5.916, 22.664], [4.471, 2.227, 13.543], [6.846, 3.726, 16.35], [9.771, 0.136, 14.684], [7.034, 7.706, 18.76], [4.673, 9.676, 16.111], [8.85, 4.824, 17.26], [3.414, 9.332, 19.153], [9.877, 2.401, 13.384], [4.339, 4.137, 18.103], [5.29, 0.122, 17.237], [0.116, 1.158, 13.921], [1.899, 6.314, 14.958], [4.478, 3.614, 14.321], [4.196, 3.357, 15.799], [5.78, 4.273, 13.945], [7.671, 0.168, 13.383], [5.574, 8.432, 16.138], [7.217, 6.258, 16.128], [6.531, 5.165, 18.302], [10.369, 5.988, 15.668], [7.335, 1.561, 17.034], [6.584, 6.446, 13.622], [7.345, 4.991, 16.993], [1.209, 1.611, 14.871]]}, "notes_on_the_results": {"known_limit": "Where our DFT code holds a lanthanide's 4f shell in the core, it uses pslibrary's PAW files with an added f projector. That projector was set by agreement with VASP, so a repeat in VASP isn't wholly independent. "}, "run_times": ["melt and quench of 2 cells with the learned potential PET-MAD, 64 runs (168 atoms): 2,090 to 5,038 s each on 4 vCPUs (AMD EPYC, Intel Xeon).", "r²SCAN relaxation in our DFT code, 128 runs (168 atoms): 156 to 801 s each on 16 vCPUs (AMD EPYC, Intel Xeon).", "HSE06 single point in our DFT code, 4 runs (168 atoms): 459 to 855 s each on 16 vCPUs (AMD EPYC, Intel Xeon)."]}